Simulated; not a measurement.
{"formula": "Tl2O3", "space_group": "Ia-3", "property": "an insulator's quasiparticle gap, as photoemission measures it", "method": {"name": "G₀W₀, starting from the crystal as relaxed in HSE06", "program": "dft", "settings": {"start": "HSE06"}, "as_run": ["G₀W₀ from HSE06, by the DFT code, on the structure that HSE06 relaxed in the DFT code, with the screening's full dependence on frequency and without spin–orbit coupling or phonons."], "by_quantity": ["band gap, least direct gap: G₀W₀ from HSE06"], "in_general": "One step of many-body perturbation theory corrects a starting functional's band edges for screened exchange and correlation. Excitons, phonons and spin–orbit coupling, which usually lower absorption edges, are left out. Started from r²SCAN it averaged 0.1 eV above 24 simple solids' measured gaps, and started from HSE06 0.3, scattering by 0.2. From r²SCAN, shallow filled d levels left gaps too narrow, by 1.4 eV in CuCl and 0.5 in ZnO, probably partly because our basis is incomplete. The DFT code calculates the quasiparticle levels. Our own scripts extrapolate them in plane waves and k-points, interpolate the corrections onto the crystal's denser bands, and for heavy atoms may estimate spin–orbit coupling from its effect in r²SCAN.", "caveats": ["Those differ slightly, which adds to the error of any difference between the runs, and can by itself fail a check."]}, "notes": ["G₀W₀ from HSE06, by the DFT code, on the structure that HSE06 relaxed in the DFT code, with the screening's full dependence on frequency and without spin–orbit coupling or phonons."], "caution": "Some of these results are doubtful; see the notes after them.", "values": {"band_gap_by_G₀W₀_from_HSE06_in_eV": 0.5, "least_direct_gap_by_G₀W₀_from_HSE06_in_eV": 0.5, "excess_of_the_least_direct_gap_over_the_band_gap_by_G₀W₀_from_HSE06_in_eV": 0}, "structure": {"cell": {"a": 10.543}, "sites": [["Tl", "8a", 0, 0, 0], ["Tl", "24d", 0.2832, 0, 0.25], ["O", "48e", 0.0957, 0.1383, 0.6334]], "relaxed_in": "HSE06", "starting_structure": "a measured one from the Crystallography Open Database"}, "notes_on_the_results": {"notes": ["Band gap by G₀W₀: 0.50 eV, direct, at Γ.", "In HSE06, G₀W₀'s two edge states lie 0.30 eV apart. With bare exact exchange in place of HSE06's exchange and correlation they would lie 6.3 eV apart, so screening takes back 5.8 eV. The quasiparticles' weights Z are 0.73 at the top and 0.80 at the bottom.", "Convergence: 16 k-points, with the screening and the empty bands cut off at 100 eV, give an unconverged 0.13 eV. Extrapolating the mesh, from 8 and 16 points, changes that by +0.03 eV. Extrapolating the basis, by runs with harder PAW files and cutoffs of up to 260 eV on a coarser mesh, and by a remainder that is fitted to higher cutoffs in small cells, changes it by +0.33 eV. The numerical error is about ±0.07 eV, mostly from the basis.", "So narrow a gap in HSE06 screens too strongly, and one step of GW from it is unreliable. Spin–orbit coupling on Tl can narrow the gap by tenths of an eV or more where its p or d states form a band edge, above all a degenerate one."], "on_the_method": {"caveats": ["So narrow a gap in HSE06 screens too strongly, and one step of GW from it is unreliable.", "The numerical error is about ±0.07 eV, mostly from the basis."], "uncertainty_of_the_calculation": {"band gap": "0.07 eV"}}}, "run_times": {"this_calculation": ["G₀W₀@HSE06 quasiparticle energies with their ground state, 2 runs (40 atoms): 8.8 min (2 k-points, 1,506 bands, 100 eV screening cutoff) and 14 min (1 k-point, 1,672 bands, 105 eV screening cutoff) on 16 vCPUs (AMD EPYC).", "G₀W₀@HSE06 quasiparticle energies with their ground state (40 atoms, 1 k-point, 1,506 bands, 100 eV screening cutoff): 22 min on 4 vCPUs (AMD EPYC).", "G₀W₀@HSE06 quasiparticle energies with their ground state, 2 runs (40 atoms): 89 s (2×2×2 k-mesh, 1,506 bands, 100 eV screening cutoff) and 89 s (1 k-point, 3,060 bands, 165 eV screening cutoff) on 16 vCPUs.", "G₀W₀@HSE06 quasiparticle energies with their ground state, 2 runs (40 atoms): 1.9 min (16 k-points, 1,506 bands, 100 eV screening cutoff) and 4.1 min (1 k-point, 5,818 bands, 260 eV screening cutoff) on 60 vCPUs (AMD EPYC).", "r²SCAN single point with band energies (40 atoms, 5×5×5 k-mesh, bands at 1 k-point): 10 s on 16 vCPUs (Intel Xeon).", "Together these used 15 vCPU-hours."]}}